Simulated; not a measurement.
{"formula": "BaHo2CuO5", "space_group": "Pnma", "property": "a calculation that gave no result", "of": "the electronic and static permittivities, Born charges and optical vibrations at Γ", "method": {"name": "the dielectric response, starting from the crystal as relaxed in r²SCAN+D3", "program": "our DFT code", "in_general": "Perturbation theory gives the electronic permittivity and, except in most magnets, the Born charges. Where it can't take the ground state's functional, another stands in. Harmonic vibrations give the ions' part. Against measurements, r²SCAN's electronic permittivity was typically 5% off (HSE06's 2%), at worst 31% high or 66% low, and the top frequency 3%. Across 120 crystals, r²SCAN's static permittivity was typically 4% off below 20, and 21% above. Our DFT code gives the electrons' response and force constants. A repeat uses VASP. Our own scripts take slopes where runs give only forces or Berry phases, impose symmetry and sum rules, find the modes, and apply Gonze and Lee's formulas.", "caveats": ["Our PAW files hold the 4f electrons of Ho in the core, as those of a trivalent ion, so its 4f moments and levels are left out unless a method treats that shell by name."]}, "notes": ["Its times may leave out other runs that it had begun."], "structure": {"cell": {"a": 12.063, "b": 5.618, "c": 7.07}, "sites": [["Ba", "4c", 0.0951, 0.25, 0.07], ["Ho", "4c", 0.2118, 0.25, 0.6161], ["Ho", "4c", 0.4257, 0.25, 0.8977], ["Cu", "4c", 0.3393, 0.25, 0.2849], ["O", "4c", 0.3993, 0.25, 0.5824], ["O", "8d", 0.0672, 0.5063, 0.6651], ["O", "8d", 0.2274, 0.0041, 0.3567]], "relaxed_in": "r²SCAN+D3", "starting_structure": "a measured one from the Crystallography Open Database"}, "notes_on_the_results": {"notes": ["It was stopped before it finished."]}, "run_times": {"this_calculation": ["Our DFT code, r²SCAN+D3 finite-difference Γ-point phonons with their ground state, unfinished (72 atoms, 16 k-points, spin-polarised): 5.4 h on 16 vCPUs (AMD EPYC)."]}}